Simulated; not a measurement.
{"property": "capture of carriers at a defect's level", "host": "wurtzite AlN", "formula": "AlN", "space_group": "P6_3mc", "defect": "Ca on a site of Al next to Ge on a site of Al", "symbol": "Ca_Al–Ge_Al", "level": "(-1/-2)", "series": ["Capture at the levels of Ca_Al–Ge_Al in wurtzite AlN", "Capture at the (-1/-2) level of Ca_Al in wurtzite AlN, alone and with a neighbouring defect", "Capture at the (-1/-2) level of Ge_Al in wurtzite AlN, alone and with a neighbouring defect"], "method": "Every value is calculated by DFT, and not measured, in our plane-wave PAW DFT code. Each is under its method's name: the screened hybrid HSE06; DD-r²SCAN, which is r²SCAN with a share of 1/ε∞ = 0.236 of unscreened exact exchange; the middle-range hybrid HISS; or plain r²SCAN, whose gap is too narrow. The cell has 160 sites, on r²SCAN's lattice, with one mean-value k-point and smooth cutoffs centred on 480 eV (HSE06 and HISS) and 510 eV (DD-r²SCAN and r²SCAN). Each charge's start came from a search of many sites, shapes and spins in r²SCAN and HSE06, on an earlier build. HSE06 relaxed those starts. To find two states that a downhill path joins, one charge's structure is then given the other charge and relaxed. Each method relaxed both states at those spins, and followed each along the line through the minima, with closed shells kept unpolarised. Lower electronic states were searched for at both minima's structures, and not at the other points. The points take a looser SCF tolerance than the default, which moved a test's energy by under 0.2 meV. Where the carrier leaves its orbital on the defect, the difference of the two curves is extended as a straight line. Levels have Kumagai and Oba's correction (Phys. Rev. B 89, 195205), and count from that method's own band edges. The ions beyond the cell are added, as a second vibration that a point charge displaces, to the relaxation energies, Huang–Rhys factors, light, barriers and cross-sections. Cross-sections follow Alkauskas, Yan and Van de Walle (Phys. Rev. B 90, 075202), on each method's anharmonic curves. All take HSE06's electron–phonon coupling with the bands within 26 meV of the edge, uncorrected for the cell's charge, and a point charge's Sommerfeld factor at HSE06's harmonic mean mass. That analysis is by our own code. There is no spin–orbit coupling, dispersion term, vibrational entropy or narrowing of the gap by vibrations.", "lab_check": {"result": "This kind missed most of the marks that were set before it was compared with measurements. Only its levels passed. The figures are HSE06's, mostly for Si, Ge and GaN, and no gate oxide or silicon nitride was checked.", "levels": "Passed in HSE06 and DD-r²SCAN, and missed in the other two. 55 of 57 were found, and missed by 0.13 eV on average (10% of the gap), and by up to 0.67. DD-r²SCAN's missed by 0.13, HISS's by 0.18 and r²SCAN's by 0.28. Differences within a host missed by 0.14 eV, which is 90% of their mean size, though those over 0.2 eV had the right sign in 93% of pairs. The only three in oxides (Ga₂O₃ and ZnO) were all about 0.4 eV too shallow (34 to 71% of their depth). HSE06's gaps of GaN and AlN are 8% too narrow, and the other hybrids' 5 to 16% too wide. Oxides' gaps may be further off.", "relaxation_energies": "Missed. 20 were too large by 0.17 eV on average (53% of the measured mean), as an offset and not a factor, and the other hybrids' were larger still. In GaN about 0.07 eV of that comes from how the measured ones are defined. Changes within a host were good to 28%, and those over 0.1 eV had the right sign in 96% of pairs. Ten phonon energies were 37% too low, largely as they leave out the ions beyond the cell.", "light": "Missed. All 16 energies were too low, by 0.45 eV on average (17%; DD-r²SCAN's missed by 12% and HISS's by 11%) and by up to 1.3 in ZnO, though changes over 0.2 eV within a host all had the right sign. Ten widths in GaN were within 11% on average, but their order was unreliable.", "cross_sections": "Missed badly. 30 of 44 got a value. The 16 that release under three times their relaxation energy were off by a median factor of 10, and by up to 10⁵. The other 14 were off by a median factor of about 6,000, and by up to 10¹⁰ or more, nearly all too low, as were all 7 at attractive centres.", "barriers": "Missed. The cross-sections' own had a value for only 11, which missed by 0.02 eV on average, or as much as their size. Of the 16 classical barriers on the curves, 8 were under 0.1 eV, and the rest were 0.12 to 2.3 eV. So a high barrier or a small cross-section here doesn't show that the real capture is slow."}, "known_error": "A random sample, of 69 levels of 25 defects, was repeated in HSE06 in a cell about twice as large, at one k-point. In gaps over 2 eV the levels moved by 0.3% of the gap on average, the relaxation energies by 1.5% of their mean and the barriers by 5% of theirs. In narrower gaps those were 1.3%, 7% and 27%, the last mostly in a few cases. Cross-sections typically moved under twofold, but at worst by over 10⁵ (in Ge). By the later, fuller set of those repeats, about one in nine distances between the minima, and one in seven Huang–Rhys factors, moved by 10% or more. Searching 26 crossings in all coordinates changed their barriers by about 20% of their mean, and lowered 5 by over 0.1 eV. In a small cell, VASP's HSE06 repeated 172 sums of the two relaxation energies to 0.3% of their mean in the wider gaps, and to 0.5% in the narrower. In one more it ended in another electronic state, and was 55% higher. A barrier that rests on an extended curve is rough. Searching 61 defects again, with three times the random moves, found a lower state at 7 of their 183 stable charges (4%).", "definitions": "Q is the mass-weighted distance along the straight line from the higher charge's minimum (x = 0) to the lower's (x = 1). A charge's relaxation energy is its energy at the other's structure above its own minimum. Its phonon energy is from the cell's curvature along Q about that minimum, and its Huang–Rhys factor counts the phonons in its relaxation. A barrier on the curves is the least classical energy at which the two states meet, with the carrier at its band's edge. Tunnelling or a crossing off the line can make a real activation energy far lower, and a repulsive centre's field adds to it. Marcus's is (released − λ)²/4λ, for the mean relaxation energy λ, where the two are within twofold. A capture is inverted if it releases more than the final charge's relaxation energy. Light's energies are vertical ones, between the level and that band's edge. They're given where they lie in the gap and both charges keep the carrier on the defect, and don't show that it glows. A width is at half height, for a Gaussian. It takes one vibration along the line for all those in the cell, and so is narrower than they would give wherever soft and stiff ones both take part. A cross-section is for direct capture by many phonons alone, into one final structure, and is the coefficient over √(3kT/m), with the density-of-states mass. It leaves out capture through excited or hydrogen-like states, other vibrations, Auger capture and light, so a real one can be far larger. The carrier is taken to be in its band, though many oxides trap holes by themselves. A host's atom between the sites, with an empty site beside it, has sometimes just swung aside by about 1 Å, with its bonds whole. A small v is a vacancy.", "notes_with_values_in_HSE06_unless_they_name_another_method": ["Some of these results are doubtful; see the notes after them."], "band_gap_eV": {"HSE06": 5.59, "DD-r²SCAN": 6.65, "HISS": 6.62, "r²SCAN": 4.91}, "level_above_valence_band_eV": {"HSE06": 4.74, "DD-r²SCAN": 5.3, "HISS": 5.23, "r²SCAN": 4.19}, "distance_between_the_minima_u½Å": {"HSE06": 4.19, "DD-r²SCAN": 4.36, "HISS": 4.34, "r²SCAN": 4.2}, "longest_move_of_an_atom_Å": {"HSE06": 0.79, "DD-r²SCAN": 0.8, "HISS": 0.81, "r²SCAN": 0.77}, "part_of_each_relaxation_energy_from_ions_beyond_the_cell_eV": 0.2, "states": [{"charge": -1, "net_spin_μB": 1, "structure_in_HSE06": "One Ca lies on a 4-fold site of Al, with 5 N at 2.19 to 2.96 Å. One Ge lies on a 4-fold site of Al, with 4 N at 1.88 to 2.00 Å. Those two atoms are 3.28 Å apart.", "relaxation_energy_eV": {"HSE06": 1.47, "DD-r²SCAN": 1.5, "HISS": 1.53, "r²SCAN": 1.4}, "phonon_energy_meV": {"HSE06": 41, "DD-r²SCAN": 41, "HISS": 43, "r²SCAN": 39}, "Huang_Rhys_factor": {"HSE06": 33.0, "DD-r²SCAN": 33.0, "HISS": 33.0, "r²SCAN": 33.0}}, {"charge": -2, "net_spin_μB": 0, "structure_in_HSE06": "One Ca lies on a 4-fold site of Al, with 4 N at 2.20 to 2.24 Å. One Ge lies on a 4-fold site of Al, with 3 N at 1.90 to 2.04 Å. Those two atoms are 3.10 Å apart. Of the host's other atoms, these have drawn together: Al–N from 3.08 to 1.97 Å.", "relaxation_energy_eV": {"HSE06": 1.57, "DD-r²SCAN": 1.75, "HISS": 1.87, "r²SCAN": 1.5}, "phonon_energy_meV": {"HSE06": 54, "DD-r²SCAN": 55, "HISS": 56, "r²SCAN": 52}, "Huang_Rhys_factor": {"HSE06": 27.0, "DD-r²SCAN": 30.0, "HISS": 32.0, "r²SCAN": 27.0}}], "electron_capture": {"reaction": "Ca_Al–Ge_Al(-1) + e⁻ → Ca_Al–Ge_Al(-2)", "centre": "repulsive", "energy_released_eV": {"HSE06": 0.86, "DD-r²SCAN": 1.35, "HISS": 1.39, "r²SCAN": 0.71}, "barrier_on_the_curves_eV": {"DD-r²SCAN": 0.09}, "Marcus's_barrier_eV": {"HSE06": 0.07, "DD-r²SCAN": 0.01, "HISS": 0.01, "r²SCAN": 0.09}, "absorbed_light_that_frees_the_carrier_eV": {"HSE06": 2.33, "DD-r²SCAN": 2.84, "HISS": 2.92, "r²SCAN": 2.11}, "direct_multiphonon_cross_section_at_300_K_cm²": {"HSE06": 8.2e-19, "DD-r²SCAN": 1.4e-16, "HISS": 5.1e-17, "r²SCAN": 2.5e-19}, "its_range_among_the_hybrids_in_decades": 2.2, "in_HSE06": {"coupling_eV_per_u½Å": 0.091, "coupling_taken_at": "Ca_Al–Ge_Al(-2)", "Sommerfeld_factor_at_300_K": 0.0077, "coefficient_at_300_K_cm³_per_s": 1.7e-11, "cross_section_cm²": {"150 K": 1.8e-21, "450 K": 1.1e-17}, "its_activation_energy_near_300_K_eV": 0.19}}, "hole_capture": {"reaction": "Ca_Al–Ge_Al(-2) + h⁺ → Ca_Al–Ge_Al(-1)", "centre": "attractive", "energy_released_eV": {"HSE06": 4.74, "DD-r²SCAN": 5.3, "HISS": 5.23, "r²SCAN": 4.19}, "barrier_on_the_curves_eV": {"HSE06": "over 2.5", "DD-r²SCAN": "over 2.5", "HISS": "over 2.5", "r²SCAN": "over 2.5"}, "Marcus's_barrier_eV": {"HSE06": 1.7, "DD-r²SCAN": 2.08, "HISS": 1.83, "r²SCAN": 1.3}, "emitted_light_eV": {"HSE06": 3.27, "DD-r²SCAN": 3.8, "HISS": 3.7, "r²SCAN": 2.79}, "its_width_at_0_K_eV": {"HSE06": 0.5, "DD-r²SCAN": 0.5, "HISS": 0.51, "r²SCAN": 0.49}, "doubts_on_the_cross_section": "In HSE06 the capture releases over three times its relaxation energy, where one vibration gives far too little, and other routes usually take over. An attractive centre often captures much faster through its hydrogen-like states.", "direct_multiphonon_cross_section_at_300_K_cm²": {"HSE06": "under 1e-24", "DD-r²SCAN": "under 1e-24", "HISS": "under 1e-24", "r²SCAN": "under 1e-24"}, "in_HSE06": {"coupling_eV_per_u½Å": 0.039, "coupling_taken_at": "Ca_Al–Ge_Al(-1)", "Sommerfeld_factor_at_300_K": 32.0}}, "agreement_between_methods": {"the_level_lies": {"in the gap's upper half": "HSE06, DD-r²SCAN, HISS and r²SCAN"}, "the_lower_barrier_on_the_curves_is": {"the electron's": "HSE06, DD-r²SCAN, HISS and r²SCAN"}, "the_electron's_capture_is": {"not inverted": "HSE06, DD-r²SCAN, HISS and r²SCAN"}, "the_hole's_capture_is": {"inverted": "HSE06, DD-r²SCAN, HISS and r²SCAN"}, "range_of_λ_among_the_hybrids_as_percent_of_its_mean": 11}, "atoms_in_HSE06": {"orbital_that_takes_the_carrier": "By Löwdin's projections at x = 0.43 and one k-point, which can make like atoms differ, it has 33% on Ge1 (mostly s), 20% on N4 (mostly p), 10% on N3 (mostly p) and 10% on N2 (mostly p), and 4% on the half of the atoms that is furthest from the defect.", "bonds_and_near_distances_that_change_most_Å_from_-1_to_-2": ["Al3–N4 2.972 → 1.969", "N4–Ge1 2.003 → 2.774", "Al3–N9 1.895 → 2.045", "N8–Ca1 2.957 → 3.033", "Al2–N4 1.891 → 1.816", "Al1–N4 1.888 → 1.815"], "columns": "atom | place at x = 0, in Å from the defect's middle | move to x = 1, in Å | moments at x = 0 and 1, in μB | Bader charges likewise", "nearest_atoms": ["Ca1 | -1.64 -0.02 -0.04 | 0.04 -0.03 0.03 | 0.00 0.00 | 1.44 1.44", "Ge1 | 1.64 0.02 0.04 | -0.14 -0.08 0.01 | 0.26 0.00 | 1.57 1.05", "N1 | 0.24 -1.02 -0.65 | -0.07 -0.09 -0.15 | -0.01 0.00 | -2.14 -2.16", "N2 | 3.11 -1.06 -0.69 | -0.04 0.09 -0.03 | 0.14 0.00 | -2.25 -2.28", "N3 | 1.34 1.87 -0.67 | 0.07 -0.03 -0.05 | 0.13 0.00 | -2.25 -2.29", "N4 | 1.38 -0.06 2.03 | 0.02 0.02 0.79 | 0.11 0.00 | -2.26 -2.48", "N5 | -1.71 2.07 -0.69 | 0.04 -0.03 0.01 | 0.00 0.00 | -2.40 -2.40", "N6 | -3.47 -1.06 -0.67 | 0.01 0.01 -0.01 | 0.00 0.00 | -2.40 -2.40", "N7 | -1.70 -0.03 2.19 | 0.01 0.00 0.02 | 0.00 0.00 | -2.41 -2.41", "N8 | -1.67 -0.03 -3.00 | -0.01 0.00 -0.05 | 0.00 0.00 | -2.48 -2.48", "Al1 | 2.97 -0.94 2.52 | -0.01 0.01 0.09 | 0.01 0.00 | 2.48 2.48", "Al2 | 1.40 1.77 2.52 | 0.01 0.00 0.10 | 0.01 0.00 | 2.48 2.48", "Al3 | 1.41 -0.03 5.00 | 0.01 0.00 -0.21 | 0.01 0.00 | 2.48 2.50", "N9 | 1.41 -0.02 6.89 | 0.01 0.00 -0.06 | 0.00 0.00 | -2.48 -2.47"]}, "curves_in_HSE06": {"columns": "x | Q in u½Å | the cell's energy in eV above its own minimum, of Ca_Al–Ge_Al(-1) | of Ca_Al–Ge_Al(-2). Brackets mark a point that the curve leaves out, as one charge's electrons are changing their state there or before it, and a dash one that wasn't obtained.", "points": ["-0.58 | -2.45 | 2.662 | 4.383", "-0.47 | -1.95 | 1.449 | 3.151", "-0.34 | -1.41 | 0.629 | 2.289", "-0.25 | -1.04 | 0.301 | 1.914", "0.00 | 0.00 | 0.000 | 1.375", "0.14 | 0.60 | 0.053 | 1.200", "0.29 | 1.20 | 0.166 | 1.017", "0.43 | 1.80 | 0.301 | 0.796", "0.57 | 2.39 | 0.454 | 0.546", "0.71 | 2.99 | 0.645 | 0.295", "0.86 | 3.59 | 0.900 | 0.090", "1.00 | 4.19 | 1.271 | 0.000", "1.19 | 4.98 | 2.106 | 0.263", "1.27 | 5.33 | 2.720 | 0.642", "1.37 | 5.76 | 3.800 | 1.463", "1.46 | 6.13 | 5.213 | 2.677"]}, "host_crystal": {"primitive_cell_Å": ["3.1071 0.0000 0.0000", "-1.5536 2.6908 0.0000", "0.0000 0.0000 4.9789"], "supercell_matrix": [[-4, 0, 0], [1, -2, 2], [2, 5, 0]], "nearest_image_Å": 12.4, "means_over_directions_in_r²SCAN": {"optical_permittivity": 4.24, "static_permittivity": 8.23, "mean_longitudinal_optical_phonon_meV": 113}, "masses_of_one_band_and_valley_in_HSE06": {"electron": {"density_of_states": 0.3, "harmonic_mean": 0.3}, "hole": {"density_of_states": 1.6, "harmonic_mean": 0.64}}}, "notes_on_the_results": {"notes_with_values_in_HSE06_unless_they_name_another_method": ["Ca_Al–Ge_Al(-1) is never the lowest charge (a negative U), by at least 0.39 eV: 0 and -2 are equal at 5.12 eV from the valence band's edge.", "In the search for starts this pair at -2 lay above its separated parts at every Fermi level, so there it isn't bound, and would last only while they can't move.", "In HSE06, DD-r²SCAN, HISS and r²SCAN an atom moves by over 0.6 Å, so one straight vibration describes the change only roughly."]}, "run_times": ["HSE06 relaxation and search for lower electronic states in our DFT code, 3 runs (160 atoms): 18 to 33 s each on one H100.", "HSE06 in our DFT code: both charges' relaxations, the points of both curves, and the searches for lower electronic states (160 atoms): 212 s on one H100.", "HSE06 relaxation of the perfect supercell, and band edges in the primitive cell, in our DFT code (160 atoms): 16 s on one H200.", "HSE06 electron–phonon couplings with the band edges in our DFT code (160 atoms): 90 s on one H100.", "DD-r²SCAN in our DFT code: both charges' relaxations, the points of both curves, and the searches for lower electronic states (160 atoms): 180 s on one H100.", "DD-r²SCAN relaxation of the perfect supercell, and band edges in the primitive cell, in our DFT code (160 atoms): 17 s on one H200.", "HISS in our DFT code: both charges' relaxations, the points of both curves, and the searches for lower electronic states (160 atoms): 208 s on one H100.", "HISS relaxation of the perfect supercell, and band edges in the primitive cell, in our DFT code (160 atoms): 34 s on one H200.", "r²SCAN in our DFT code: both charges' relaxations, the points of both curves, and the searches for lower electronic states (160 atoms): 518 s on 32 vCPUs (Intel Xeon 6975P-C).", "r²SCAN relaxation of the perfect supercell, and band edges in the primitive cell, in our DFT code (160 atoms): 12 s on one H200."]}